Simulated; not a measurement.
{"formula": "YAgTe2", "space_group": "P-42_1m", "property": "point defect", "of": {"defect": "interstitial Te"}, "method": {"name": "r²SCAN+rVV10 supercell at one k-point, searched from several starting structures in PBEsol, corrected for its size, and set against HSE06's band edges", "program": "VASP 6.6.1, with our DFT code for the band edges and the permittivity, and pydefect 0.10.1 for the correction", "known_error": "This sort of defect wasn't checked systematically, but donors' levels deeper than 0.1 eV were 0.4 eV from measured ones on average, and anion vacancies' 0.6 eV; formation energies were 0.5 eV off for Schottky and Frenkel pairs, nearly all in halides, and a like calculation of neutral oxygen vacancies was 0.8 eV off."}, "notes": ["Charges from +4 to −2 were calculated, in a supercell of 48 atoms whose images lie 10.1 Å apart. There, at one mean-value k-point, away from Γ, VASP relaxed 23 defect structures with PBEsol, and then, with r²SCAN+rVV10, the best at each charge that the defect held. A relaxation stops, often at its first step in the second functional, once it is predicted to gain under 4 meV more in the first or 8 meV in the second, and that gain is counted. One that runs out of steps may have up to 50 meV left. The size correction (after Kumagai and Oba) uses a static permittivity of 16.3 to 17.8 by axis.", "The remaining notes are on the crystal's structure and ground state.", "r²SCAN+rVV10 puts Cu's and Ag's filled d levels too high, so such a compound's gap is typically 0.6 to 1.1 eV too narrow, and can close."], "caution": "Some of these results are doubtful; see the notes after them.", "structure": {"cell": {"a": 7.114, "c": 4.633}, "sites": [["Ag", "2a", 0, 0, 0], ["Y", "2c", 0, 0.5, 0.2001], ["Te", "4e", 0.2026, 0.7026, 0.7129]], "relaxed_in": "r²SCAN+rVV10", "starting_structure": "a calculated one from the Materials Project"}, "values": {"host_band_gap_eV": 1.45, "stable_charges": [0, -1, -2], "transition_levels": [{"charges": "0/-1", "above_valence_band_eV": 1.12, "below_conduction_band_eV": 0.32}, {"charges": "-1/-2", "above_valence_band_eV": 1.42, "below_conduction_band_eV": 0.02}], "formation_energy_with_fermi_level_at_valence_band_top_eV": {"+4": 2.44, "+3": 1.89, "+2": 1.54, "0": 1.47, "-1": 2.6, "-2": 4.02}, "formation_energy_with_fermi_level_in_mid_gap_eV": 1.47, "growth_for_these_energies": {"favours_the_defect": "most", "chemical_potentials_from_elements_at_0_K_eV": {"Te": -0.08}, "in_equilibrium_with": ["solid Y₂Te₃ from the Materials Project", "solid YTe₃ from the Materials Project"]}, "opposite_growth": {"chemical_potentials_from_elements_at_0_K_eV": {"Te": -0.24}, "in_equilibrium_with": ["elemental Ag", "solid Ag₂Te from the Materials Project"], "adds_to_formation_energy_eV": 0.17}, "unpaired_electrons": {"0": 0, "-1": 1, "-2": 0}, "capture_of_a_carrier": {"charge_before": -1, "captures": "hole", "zero_phonon_line_eV": 1.12, "relaxation_energy_eV": 0.49, "mean_phonon_energy_meV": 11, "huang_rhys_factor": 46.5, "classical_barrier_to_nonradiative_capture_eV": 0.2, "emission_peak_if_radiative_eV": 0.63, "emission_width_at_300_K_eV": 0.38}}, "ground_state": {"method": "r²SCAN+rVV10", "program": "our DFT code", "energy_above_hull_meV_per_atom": 2, "magnetic_order": "none"}, "notes_on_the_results": {"notes": ["Aligned by the mean electrostatic potential, HSE06's valence-band top lies 0.23 eV below r²SCAN+rVV10's, and its conduction-band bottom 0.15 eV above r²SCAN+rVV10's, whose gap is 1.06 eV with the supercell's settings. These values leave out spin–orbit coupling, which narrows the ground state's gap by 0.03 eV. Unless it is said below, a deep level stays put while those edges move, so its depth changes by that edge's shift.", "No positive state was found to be stable in the gap (though the crossing (+2/0) lies only 0.03 eV inside the valence band).", "At a charge of −2, it has 2 Ag at 2.63 to 3.12 Å, 3 Y at 3.04 to 3.08 Å and 1 Te at 3.18 Å, and one Te atom has moved 1.2 Å away from it. At a charge of −1, with one unpaired electron and 47% of the atoms' spin on two Te and one Ag, it has 1 Ag at 2.72 Å, 1 Te at 2.99 Å and 3 Y at 3.03 to 3.28 Å, and one Ag atom has moved 2.1 Å away from it. At a charge of 0, it has 1 Te at 2.77 Å, 1 Ag at 2.88 Å and 2 Y at 3.02 Å, and one Ag atom has moved 1.7 Å away from it.", "At a charge of +2 it or the atoms near it can rearrange, but the best such structure that was found misses being stable by 0.07 eV where it comes nearest: it has 3 Te at 2.89 to 3.12 Å, 2 Ag at 2.96 to 3.04 Å and 1 Y at 3.13 Å, and one Ag atom has moved 1.1 Å away from it.", "These energies put the crystal 2 meV per atom above its competing phases of other formulas, which is within the functional's error, so it is taken as level with them, which narrows the chemical potentials' range or fixes them. From its element at 0 K, whatever else that would form, it costs 0.08 eV less.", "At a charge of −1 the defect can capture a hole from the valence-band top, which frees 1.12 eV. The atoms then move, by 13.6 amu^½ Å in mass-weighted distance, and give 0.49 eV to phonons, so the emission peaks at 0.63 eV. Of that relaxation, 0.06 eV is the correction for the cell's size, mostly for the ions' polarisation beyond it. The motion and its forces are only those within the cell. By the forces that set off that motion, the phonons' mean energy is 11 meV, and so the Huang–Rhys factor is 46. That makes the band 0.17 eV wide at half its height in the cold, and 0.38 eV at 300 K. The two states' parabolas cross 0.20 eV up, which is the classical barrier to capture without light. Any error in HSE06's gap passes into these energies. Stiff modes rule the phonons' mean energy, so the Huang–Rhys factor is a lower bound. In our tests in GaN, this method's emission peaks were 0.15 to 0.9 eV too low.", "That near the conduction-band bottom, and at so high a charge, (−1/−2) may not lie in the gap at all, given the error of the correction for the cell's size.", "These further numbers aren't settled. A state at a charge of +1 isn't counted, since a carrier is too loosely held for this method to be trusted on its energy. If it is counted, then by r²SCAN+rVV10's own states, at +4, +3, +2, +1, 0, −1 and −2, (+1/0) lies 0.07 eV above the valence-band top. A carrier in a wide orbital is counted from its band edge there, and moves with it from r²SCAN to HSE06. The energy of so spread a hole depends on the cell. At its one k-point, the perfect crystal's highest filled level lies 0.32 eV below the valence-band top.", "At a charge of +4 and +3, where it isn't stable, the last carriers may be the band's own, which only so small a cell holds near the defect. The size correction reaches 2.1 eV, so the energy at a charge of +4 is less sure. The level (−1/−2) lies inside r²SCAN's own conduction band, and would leave the gap if it moved with that edge to HSE06's. Each charge's spin was chosen at a k-point that splits degenerate levels, and in PBEsol unless another came close there, so a higher one may be the true one. Only its likeliest places were calculated, so a lower one may have been missed. At a charge of −1 it has pushed one Ag so far that it may have taken that atom's site, and left that atom as the interstitial. The two may then cost less apart. Only the nearest neighbours are listed, so longer bonds may be left out.", "The remaining notes are on the crystal's structure and ground state.", "Only estimates put some other structures of this formula higher, so one may still be lower. They rest on stored DFT results in our DFT code's r²SCAN, shifted by a fit to the scale of our DFT code's r²SCAN+rVV10. Only the shift depends on structures that a learned potential relaxed."]}, "run_times": {"this_property": ["Our DFT code, r²SCAN single point, 2 runs (8 atoms): 10 s (48 k-points) and 25 s (160 k-points) on 4 vCPUs.", "Our DFT code, r²SCAN single point with band energies, 5 runs (8 atoms): from 9 s (48 k-points, bands at 6 k-points) to 16 s (48 k-points, bands at 46 k-points) on 4 vCPUs, summing to 64 s.", "Our DFT code, HSE06 single point with band energies (8 atoms, 64 k-points, bands at 2 k-points): 65 s on 16 vCPUs (AMD EPYC).", "Our DFT code, r²SCAN DFPT Γ-point phonons, permittivity and Born charges with their ground state (8 atoms, 90 k-points, further k-points of its own for the field's response): 65 s on 16 vCPUs (AMD EPYC).", "pydefect, finite-size charge corrections, 29 runs: 2 to 3 s each on 4 vCPUs, summing to 59 s.", "Its runs, timed or not, include those on the perfect crystal, and any on an element, but not those behind its hull of competing phases."]}}